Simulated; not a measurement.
{"formula": "BiCuO2", "space_group": "P6_3/mmc", "property": "elastic stiffness", "method": {"name": "r²SCAN, from the stresses under strains of about 1% with the atoms relaxed, at 0 K", "program": "dft", "known_error": "In our tests of r²SCAN on semiconductors and insulators without moments, the bulk modulus was typically 6% from the measured one (167 crystals), and the shear modulus 4%, mostly too high (57)."}, "notes": ["The constants are the independent ones, in Voigt's notation, with x along a and y in the plane of a and b.", "The first three moduli are a polycrystal's, as Hill's means of Reuss's and Voigt's bounds, and they give the sound speeds and the Debye temperature. The hydrostatic bulk modulus is a single crystal's, in the limit of zero pressure. The minimum conductivity is Cahill's estimate of what vibrations alone would carry in the same solid fully disordered, at high temperature, and isn't the crystal's.", "An elastically stable crystal can still have unstable vibrations.", "The values leave out spin–orbit coupling.", "The remaining notes are on the crystal's structure and ground state.", "r²SCAN binds monovalent Cu in oxides too weakly against divalent Cu and the metal, by about 0.1 eV for each Cu atom in our test against measurement. So it makes Cu₂O unstable against CuO and Cu, though the real one is stable.", "r²SCAN puts Cu's and Ag's filled d levels too high, so such a compound's gap is typically 0.8 to 1.5 eV too narrow, and can close.", "With spin–orbit coupling a gap in r²SCAN is usually too narrow, so it needn't be nearer the real one than the gap without."], "caution": "Some of these results are doubtful; see the notes after them.", "values": {"bulk_modulus_GPa": 109, "shear_modulus_GPa": 20.0, "young_modulus_GPa": 56.6, "poisson_ratio": 0.41, "elastically_stable": true, "elastic_constants_GPa": {"C11": 141, "C12": 72.0, "C13": 96.9, "C33": 205, "C44": 8.2}, "density_g_per_cm3": 7.35, "hydrostatic_bulk_modulus_GPa": 106, "bulk_modulus_bounds_GPa": [106, 113], "shear_modulus_bounds_GPa": [15.2, 24.9], "universal_anisotropy_index": 3.3, "bulk_over_shear_modulus": 5.46, "young_moduli_along_x_y_z_GPa": [87.7, 87.7, 117], "linear_compressibilities_along_x_y_z_per_TPa": [4.35, 4.35, 0.76], "longitudinal_sound_speed_km_per_s": 4.3, "transverse_sound_speed_km_per_s": 1.65, "mean_sound_speed_km_per_s": 1.87, "debye_temperature_K": 216, "minimum_lattice_thermal_conductivity_W_per_m_K": 0.63}, "structure": {"cell": {"a": 3.721, "c": 11.479}, "sites": [["Bi", "2a", 0, 0, 0], ["Cu", "2c", "1/3", "2/3", 0.25], ["O", "4f", "1/3", "2/3", 0.0931]], "relaxed_in": "r²SCAN", "starting_structure": "a calculated one from the Alexandria database"}, "ground_state": {"method": "r²SCAN", "program": "dft", "energy_above_hull_meV_per_atom": 142, "magnetic_order": "none"}, "notes_on_the_results": {"notes": ["The crystal is so anisotropic that its polycrystal's shear modulus, and what follows from that, is only a rough guide.", "The remaining notes are on the crystal's structure and ground state.", "Another structure of this formula, one from the Materials Project in space group P2_1/m, lies 92 meV per atom below the crystal."]}, "run_times": {"this_property": ["r²SCAN relaxation in a fixed cell for the elastic constants, 3 runs (8 atoms, 484 k-points, 3 steps): 31 to 39 s each on 4 vCPUs (AMD EPYC), summing to 1.8 min.", "r²SCAN relaxation in a fixed cell for the elastic constants, 2 runs (8 atoms, 484 k-points): 16 s (3 steps) and 22 s (4 steps) on 16 vCPUs (Intel Xeon).", "Together these used 17 vCPU-minutes."]}}